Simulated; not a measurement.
{"formula": "TaN", "space_group": "P-6m2", "property": "Seebeck coefficient against doping and temperature", "of": {"carriers": "holes"}, "method": {"name": "Boltzmann equation at a constant relaxation time, on r²SCAN's bands with spin–orbit coupling", "program": "The DFT code and BoltzTraP2 26.3.1", "known_error": "In our tests on six undoped semimetals at 300 K, it had the wrong sign in four, and missed the measured coefficients by 9 to 177 μV/K. In later tests with the DFT code on ScAs and WSi₂, whose bands overlap by over 1 eV, it had the right signs, and missed their small coefficients by up to 7 μV/K. Our only test on a doped crystal whose bands overlap by over 0.1 eV in r²SCAN was Cu₃SbSe₄, which is really a semiconductor, and there it missed measured coefficients by up to 340 μV/K."}, "notes": ["BoltzTraP2 interpolated the bands from 390 k-points that symmetry leaves distinct, and misses further points near the edges by about 2 meV.", "Each mass is that of one parabolic band with as many holes and the same conductivity or Seebeck coefficient. Those are of the holes alone, and count the undoped crystal's own among them.", "The values without an axis are for grains of all orientations side by side.", "While one sign of carrier conducts, the coefficient depends on how the relaxation time changes with energy, and not on its length. The second set of values has scattering in proportion to the density of states, which in doped crystals missed measurements by more, nearly always falling short, and sometimes had the wrong sign. Among undoped semimetals it had the measured sign in CoSi, NbP, NbAs, TaAs and ScAs, but on r²SCAN's bands not in Fe₂VAl.", "Doping only moves the Fermi level in the static crystal's bands, which is crude at 10²¹ per cm³. Phonon drag and polarons are left out, and whether the crystal can be so doped or so heated isn't calculated.", "The remaining notes are on the crystal's structure and ground state.", "A real form can lie above another if it is made at high pressure or temperature. DFT can also misrank two forms, as r²SCAN puts rutile above anatase, and hcp Co above bcc."], "caution": "Some of these results are doubtful; see the notes after them.", "structure": {"cell": {"a": 2.936, "c": 2.885}, "sites": [["Ta", "1a", 0, 0, 0], ["N", "1d", "1/3", "2/3", 0.5]], "relaxed_in": "r²SCAN", "starting_structure": "a measured one from the Crystallography Open Database"}, "values": {"net_doping_per_cm3": [1e+18, 1e+19, 1e+20, 1e+21], "seebeck_coefficient_microvolt_per_K": {"300 K": [17, 25, 40, null], "600 K": [38, 43, 69, null], "900 K": [52, 56, 82, null]}, "seebeck_coefficient_with_scattering_by_density_of_states_microvolt_per_K": {"300 K": [60, 52, 5, null], "600 K": [51, 48, 18, null], "900 K": [48, 46, 28, null]}, "seebeck_coefficient_by_axis_microvolt_per_K": {"a": {"300 K": [8, 17, 42, null], "600 K": [30, 36, 72, null], "900 K": [46, 51, 84, null]}, "c": {"300 K": [37, 41, 36, null], "600 K": [57, 59, 64, null], "900 K": [66, 68, 77, null]}}, "conductivity_over_relaxation_time_1e18_per_ohm_m_s": {"300 K": [6.3, 6.4, 14, null], "600 K": [9.9, 10, 15, null], "900 K": [14, 14, 18, null]}, "conductivity_over_relaxation_time_by_axis_1e18_per_ohm_m_s": {"a": {"300 K": [6.4, 6.5, 15, null], "600 K": [10, 11, 16, null], "900 K": [15, 15, 19, null]}, "c": {"300 K": [6.0, 6.2, 14, null], "600 K": [9.0, 9.3, 14, null], "900 K": [12, 12, 15, null]}}, "undoped_seebeck_coefficient_microvolt_per_K": {"300 K": 16, "600 K": 38, "900 K": 51}, "undoped_seebeck_coefficient_with_scattering_by_density_of_states_microvolt_per_K": {"300 K": 60, "600 K": 52, "900 K": 48}, "undoped_seebeck_coefficient_by_axis_microvolt_per_K": {"a": {"300 K": 7, "600 K": 29, "900 K": 46}, "c": {"300 K": 36, "600 K": 57, "900 K": 66}}, "undoped_conductivity_over_relaxation_time_1e18_per_ohm_m_s": {"300 K": 6.3, "600 K": 9.9, "900 K": 14}, "undoped_conductivity_over_relaxation_time_by_axis_1e18_per_ohm_m_s": {"a": {"300 K": 6.4, "600 K": 10, "900 K": 15}, "c": {"300 K": 5.9, "600 K": 9.0, "900 K": 12}}, "undoped_carriers_of_each_sign_per_cm3": {"300 K": 3.1e+19, "600 K": 5.5e+19, "900 K": 8.9e+19}, "fermi_level_below_the_valence_band_top_eV": {"300 K": [0.29, 0.29, 0.42, null], "600 K": [0.33, 0.34, 0.42, null], "900 K": [0.36, 0.37, 0.43, null]}, "conductivity_mass_in_electron_masses": {"300 K": [0.16, 0.16, 0.2, null], "600 K": [0.18, 0.19, 0.21, null], "900 K": [0.21, 0.22, 0.23, null]}, "seebeck_mass_in_electron_masses": {"300 K": [0.2, 0.21, 0.29, null], "600 K": [0.25, 0.26, 0.31, null], "900 K": [0.32, 0.32, 0.37, null]}, "highest_power_factor_over_relaxation_time_1e10_W_per_m_K2_s": {"300 K": 3.6, "600 K": 15, "900 K": 36}, "doping_at_that_power_factor_per_cm3": {"300 K": 6e+20, "600 K": 7e+20, "900 K": 8e+20}, "seebeck_coefficient_at_that_power_factor_microvolt_per_K": {"300 K": 26, "600 K": 51, "900 K": 77}, "overlap_of_these_bands_eV": 0.25}, "ground_state": {"method": "r²SCAN", "program": "dft", "energy_above_hull_meV_per_atom": 22, "magnetic_order": "none"}, "notes_on_the_results": {"notes": ["The undoped crystal's own electrons and holes change the coefficient by 10 μV/K or more up to 10¹⁹ per cm³ at 300 K, up to 10²⁰ at 600 K and up to 10²⁰ at 900 K, and the second set's often at heavier doping and lower temperature too. Those values hang on the overlap, and on giving electrons and holes the same relaxation time. r²SCAN can close a real gap. HSE06 gives these bands no gap.", "The bands have an overlap of 0.25 eV, against an overlap of 0.53 eV without spin–orbit coupling. A narrow gap or an overlap can change much with the method, and these results with it.", "Within 0.3 eV of their top, the valence bands have maxima at a point near k = (0, 0, 0.32) (2 valleys, with one spin) and at K (2 valleys, with one spin, 0.23 eV lower). Here k is in the reciprocal axes of the conventional cell. Valleys with a barrier of under 15 meV between them count as one. Where the coupling parts the spins, a valley that is named for a point may lie beside it.", "If the real crystal has a gap, even HSE06 may leave it too narrow or closed, since the structure was relaxed without one, which can move the bonds that set it.", "The undoped values hang on the overlap, and the coefficient above all on the assumption that electrons and holes have the same relaxation time.", "A null Seebeck coefficient at one doping is where the Fermi level would lie over 0.5 eV beyond the overlap, which wasn't calculated.", "The highest power factor is sought among the dopings of 10¹⁷ to 10²¹ per cm³ that give the coefficient the carriers' own sign, and leave the Fermi level within 0.5 eV of the overlap. At 300, 600 and 900 K it is still rising at one of those limits. At 300, 600 and 900 K its coefficient is under 100 μV/K in size, so the carriers' own conduction of heat would leave a poor thermoelectric.", "The remaining notes are on the crystal's structure and ground state.", "The crystal lies 22 meV per atom above another structure of this formula, a measured one (COD 2106407) in space group P-62m."]}, "run_times": {"this_property": ["r²SCAN+SOC single point with band energies, 3 runs (2 atoms, 14×14×14 k-mesh): from 13 s (bands at 147 k-points) to 14 s (bands at 162 k-points) on 4 vCPUs (AMD EPYC), summing to 41 s.", "BoltzTraP2, band interpolation and Boltzmann transport (2 atoms, 6 bands, 390 irreducible k-points): 17 s on 4 vCPUs (Intel Xeon).", "BoltzTraP2, band interpolation and search for valleys (2 atoms, 6 bands, 390 irreducible k-points): 13 s on 4 vCPUs (Intel Xeon).", "Together these used 4.7 vCPU-minutes."]}}